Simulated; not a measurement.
{"formula": "CrCo4Ni", "space_group": "P4/mmm", "property": "magnetic ground state among collinear orders", "method": {"name": "r²SCAN", "program": "dft", "known_error": "On metals of V to Ni other than oxides and halides in our tests, it told rightly whether a magnet has a net moment or is an antiferromagnet in 82 of 96, made strong magnets' net moments 14% too large on average, and gave moments to 13 of 22 that have no magnetic order. Its competing phases and elements may have used any of our builds. Put on one zero, their energies agreed within 0.13 meV per atom in nine of ten, but about one magnetic run in fifty ended in another state."}, "notes": ["The moments are spins alone, and a site's is that within a sphere whose radius is about 0.4 of its atom's shortest bond.", "A label such as Co1 counts that element's sites, in the structure's order.", "Moments that are too large can reverse the polarisation's sign, as they do in iron.", "r²SCAN puts the magnetic metals Cr, Fe and Co too low in energy beside many of their compounds, so one that has been made can seem unstable, most of all where that element is among its competing phases.", "In our tests r²SCAN made most magnetic metals' net moments too large, a few by over half. A weak moment can be several times too large, and even a large one may not be real."], "caution": "Some of these results are doubtful; see the notes after them.", "structure": {"cell": {"a": 2.462, "c": 10.683}, "sites": [["Cr", "1a", 0, 0, 0], ["Co", "2g", 0, 0, 0.3342], ["Co", "2h", 0.5, 0.5, 0.173], ["Ni", "1d", 0.5, 0.5, 0.5]], "relaxed_in": "r²SCAN", "starting_structure": "a calculated one from the Alexandria database"}, "values": {"magnetic_order": "ferromagnetic", "kind_of_order_is_decided_in_this_method": false, "net_moment_μB_per_formula_unit": 7.48, "magnetisation_T": 1.35, "site_moments_μB": {"Cr": -0.09, "Co1": 1.98, "Co2": 1.67, "Ni": 0.77}, "spin_polarisation_at_fermi_level_percent": -30, "list_of_orders": [{"order": "parallel spins", "energy_meV_per_magnetic_atom": 0}, {"order": "spins opposed in none of the Co1–Co2 pairs at 2.45 Å and all of the Co2–Co2 pairs at 3.70 Å", "energy_meV_per_magnetic_atom": 1.6}, {"order": "spins opposed in all of the Co1–Co2 pairs at 2.45 Å, none of the Cr–Cr pairs at 2.46 Å and none of the Co2–Co2 pairs at 3.70 Å (0.4 μB on Cr)", "energy_meV_per_magnetic_atom": 159}]}, "ground_state": {"method": "r²SCAN", "program": "dft", "energy_above_hull_meV_per_atom": 148}, "notes_on_the_results": {"notes": ["By their coarse meshes of k-points, the list's energies can be several meV off.", "The polarisation is averaged over about 0.1 eV, and is negative since it favours the minority spin.", "The magnetic order is undecided, since the lowest states are too close to rank with confidence. One of them has opposed spins and no net moment, and the values are for another.", "This is the lowest state found from 32 collinear starts. The list's distances and energies, per Co or Ni atom, are from rougher runs with fewer k-points, on the structure relaxed from parallel spins. With the two compared states relaxed and with the full k-points, the best other state lies 0.1 meV per Co or Ni atom higher. The list leaves out further states, from +179 up."]}}